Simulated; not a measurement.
{"formula": "ScNbNi14", "space_group": "P4/mmm", "property": "plasma frequency and Fermi velocity", "method": {"name": "r²SCAN", "program": "The DFT code and BoltzTraP2 26.3.1", "known_error": "In our tests on 28 metals, its plasma frequencies missed the measured ones by 13% in the median and were mostly too high, most of all in the magnets Fe and FeSn, at 1.7 and 2.6 times the measured."}, "notes": ["BoltzTraP2 interpolated the bands from 275 irreducible k-points. The sums over the Fermi surface are at 300 K, without spin–orbit coupling. The plasma frequency is Drude's, unscreened. All electrons are taken to have one mean free path λ, which isn't calculated. Correlations that make electrons heavier are left out.", "These are the figures of the magnetic order that is given, and can change much with that order.", "The remaining notes are on the crystal's structure and ground state.", "r²SCAN can give a metal moments that are too large, or that the real one lacks, and can choose the wrong order."], "values": {"plasma_frequency_eV": 2.85, "rms_fermi_velocity_1e5_m_per_s": 1.84, "resistivity_times_mean_free_path_1e-16_ohm_m2": 16.5, "lowest_plasma_frequency_eV": 2.19, "highest_plasma_frequency_eV": 3.12, "resistivity_times_mean_free_path_along_best_axis_1e-16_ohm_m2": 14.6, "resistivity_times_mean_free_path_along_worst_axis_1e-16_ohm_m2": 22.2, "spin_polarisation_of_current_percent": 44}, "structure": {"cell": {"a": 5.059, "c": 7.114}, "sites": [["Sc", "1a", 0, 0, 0], ["Nb", "1c", 0.5, 0.5, 0], ["Ni", "1b", 0, 0, 0.5], ["Ni", "1d", 0.5, 0.5, 0.5], ["Ni", "2e", 0, 0.5, 0.5], ["Ni", "2f", 0, 0.5, 0], ["Ni", "8r", 0.2522, 0.2522, 0.2633]], "relaxed_in": "r²SCAN", "starting_structure": "a calculated one from the Alexandria database"}, "ground_state": {"method": "r²SCAN", "program": "dft", "energy_above_hull_meV_per_atom": 47, "magnetic_order": "ferromagnetic"}, "notes_on_the_results": {"notes": ["The plasma frequency is 3.12 eV in the ab plane and 2.19 along c, with a root mean square of 2.85.", "The resistivity times λ is 14.6 × 10⁻¹⁶ Ω m² in the ab plane and 22.2 along c, with a harmonic mean of 16.5.", "The mean plasma frequency is 2.41 eV for the majority spin and 1.51 eV for the minority spin, which add in squares. In these sums the two spins have 0.10 and 0.94 states per eV and atom, with root-mean-square velocities of 4.95 and 1.03 × 10⁵ m/s. With one relaxation time, the current's spin polarisation is 44%, in favour of the majority spin."]}, "run_times": {"this_property": ["r²SCAN single point with band energies, 7 runs (16 atoms, 1,176 k-points, spin-polarised): from 57 s (bands at 120 k-points) to 2.2 min (bands at 160 k-points) on 16 vCPUs (Intel Xeon), summing to 9.6 min.", "BoltzTraP2, band interpolation and Boltzmann transport, 3 runs (16 atoms, 23 bands): from 5 s (50 irreducible k-points) to 6 s (275 irreducible k-points) on 4 vCPUs (Intel Xeon), summing to 17 s.", "Together these used 2.6 vCPU-hours."]}}